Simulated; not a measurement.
{"formula": "Gd5Sb3", "space_group": "P6_3/mcm", "property": "plasma frequency and Fermi velocity", "method": {"name": "r²SCAN+rVV10", "program": "The DFT code and BoltzTraP2 26.3.1", "known_error": "In our tests on 28 metals, its plasma frequencies missed the measured ones by 13% in the median and were mostly too high, most of all in the magnets Fe and FeSn, at 1.7 and 2.6 times the measured."}, "notes": ["BoltzTraP2 interpolated the bands from 660 irreducible k-points. The sums over the Fermi surface are at 300 K, without spin–orbit coupling. The plasma frequency is Drude's, unscreened. All electrons are taken to have one mean free path λ, which isn't calculated. Correlations that make electrons heavier are left out.", "These are the figures of the magnetic order that is given, and can change much with that order."], "caution": "The crystal's structure or ground state is in some doubt; see the notes after the results.", "values": {"plasma_frequency_eV": 2.07, "rms_fermi_velocity_1e5_m_per_s": 3.2, "resistivity_times_mean_free_path_1e-16_ohm_m2": 42.9, "lowest_plasma_frequency_eV": 1.59, "highest_plasma_frequency_eV": 2.79, "resistivity_times_mean_free_path_along_best_axis_1e-16_ohm_m2": 26.8, "resistivity_times_mean_free_path_along_worst_axis_1e-16_ohm_m2": 61.3, "spin_polarisation_of_current_percent": 61}, "structure": {"cell": {"a": 9.074, "c": 6.347}, "sites": [["Gd", "4d", "1/3", "2/3", 0], ["Gd", "6g", 0.2513, 0, 0.25], ["Sb", "6g", 0.6132, 0, 0.25]], "relaxed_in": "r²SCAN+rVV10", "starting_structure": "a calculated one from the Open Quantum Materials Database"}, "ground_state": {"method": "r²SCAN+rVV10", "program": "dft", "energy_above_hull_meV_per_atom": 4, "magnetic_order": "ferromagnetic"}, "notes_on_the_results": {"notes": ["The plasma frequency is 1.59 eV in the ab plane and 2.79 along c, with a root mean square of 2.07.", "The resistivity times λ is 61.3 × 10⁻¹⁶ Ω m² in the ab plane and 26.8 along c, with a harmonic mean of 42.9.", "The mean plasma frequency is 1.86 eV for the majority spin and 0.92 eV for the minority spin, which add in squares. In these sums the two spins have 0.21 and 0.25 states per eV and atom, with root-mean-square velocities of 4.25 and 1.92 × 10⁵ m/s. With one relaxation time, the current's spin polarisation is 61%, in favour of the majority spin.", "The remaining notes are on the crystal's structure and ground state.", "r²SCAN+rVV10 can choose the wrong magnetic order in a metal."]}, "run_times": {"this_property": ["r²SCAN+rVV10 single point with band energies, 17 runs (16 atoms, 288 k-points, spin-polarised): from 41 s (bands at 25 k-points) to 1.7 min (bands at 160 k-points) on 16 vCPUs (AMD EPYC), summing to 23 min.", "BoltzTraP2, band interpolation and Boltzmann transport, 5 runs (16 atoms, 18 bands): from 3 s (25 irreducible k-points) to 10 s (660 irreducible k-points) on 4 vCPUs (AMD EPYC), summing to 25 s.", "Together these used 6.2 vCPU-hours."]}}